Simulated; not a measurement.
{"formula": "Mn2Co2GeSi", "space_group": "Pmc2_1", "property": "magnetocrystalline anisotropy and orbital moments", "method": {"name": "r²SCAN with spin–orbit coupling, in the projected form, by second variation, summed by tetrahedra, without the spins' canting", "program": "dft", "known_error": "On 20 ferromagnetic metals in our tests, given their measured structures and orders, it had the measured easy direction for 16 and the anisotropy constant within a factor of two for 10, but another order can reverse its sign. r²SCAN has no unique form for spins that can tilt. On 60 random magnets with small cells, in the DFT code but with smearing, older PAW data and coarser k-meshes, the spin–orbit part in its multicollinear form, which we trust less, differed from the projected form's by a median of 21%, and had the other sign for 6."}, "notes": ["The anisotropy is for 0 K, and includes the dipolar energy. We haven't tested the orbital moments against measurements.", "An element's sites are numbered as they come in the structure.", "The remaining notes are on the crystal's structure and ground state.", "r²SCAN puts the magnetic metals Cr, Fe and Co too low in energy beside many of their compounds, so one that has been made can seem unstable, most of all where that element is among its competing phases.", "r²SCAN can give a metal moments that are too large, or that the real one lacks, and can choose the wrong order.", "r²SCAN's large moments on Mn made several metals' volumes over 5% too large in our tests."], "caution": "Some of these results are doubtful; see the notes after them.", "values": {"anisotropy_constant_MJ_per_m3": 0.028, "anisotropy_energy_meV_per_magnetic_atom": 0.0033, "easy_axis": "c", "hard_axis": "b", "direction_is_clear_of_the_k_point_error": false, "spin_magnetisation_T": 1.24, "orbital_moments_μB": {"spins along c": {"Mn1": 0.018, "Mn2": 0.021, "Co1": 0.029, "Co2": 0.023}, "spins along a": {"Mn1": 0.02, "Mn2": 0.018, "Co1": 0.038, "Co2": 0.03}}}, "structure": {"cell": {"a": 3.76, "b": 6.835, "c": 5.83}, "sites": [["Mn", "2a", 0, 0.0569, 0], ["Mn", "2b", 0.5, 0.4347, 0.0339], ["Co", "2a", 0, 0.3004, 0.3429], ["Co", "2b", 0.5, 0.1853, 0.6662], ["Ge", "2a", 0, 0.3684, 0.7394], ["Si", "2b", 0.5, 0.126, 0.2867]], "relaxed_in": "r²SCAN", "starting_structure": "a calculated one from the Materials Project"}, "ground_state": {"method": "r²SCAN", "program": "dft", "energy_above_hull_meV_per_atom": 37, "magnetic_order": "ferromagnetic"}, "notes_on_the_results": {"notes": ["Spin–orbit coupling is added to the collinear state by second variation. In r²SCAN the spin moments within atomic spheres are Mn1 3.39, Mn2 3.50, Co1 0.88, Co2 0.72, Ge −0.09, Si −0.11 μB. The magnetic atoms are taken to be those of Mn1, Mn2, Co1 and Co2.", "The easiest direction comes out as c. Spins along a cost 0.0033 meV per magnetic atom more, and along b, the hardest, 0.0051. The barrier between the first two is K = 0.0280 MJ/m³, to within about 0.0152 from the k-points and how they are summed. K is too near its error, so which direction is easier isn't settled.", "In meV per magnetic atom, the energy along a less that along c is made of −0.0068 from spin–orbit coupling in second variation with smearing, −0.0003 from removing the smearing and +0.0104 from the dipolar fields between the atoms (without a sample's shape). Half the change in each element's spin–orbit energy is Mn −0.0075, Co +0.0006, Ge +0.0002, Si −0.0004. That splits what two elements cause together equally between them, and would add up to the first part if second order were exact.", "Orbital moments are means over a site's atoms, projected on orthogonalised (Löwdin) atomic orbitals, in second variation, and positive where parallel to the atom's spin.", "The anisotropy field 2|K|/M would be 0.057 T and the hardness 0.15, but no field, magnetic hardness or energy product is given as a value, since K's sign isn't settled.", "The dipolar part is summed over the spin density of the run without spin–orbit coupling. It leaves out each atom's field on itself, taking an atom to be all the points that lie nearest to it. With touching spheres as the atoms, it would be +0.0106 meV per magnetic atom, in place of +0.0104.", "In its projected form, r²SCAN sees the spin density only along the direction that is being tested, so a tilt of the spins away from that direction has no exchange field. Symmetry lets the spins cant when they lie along some of these directions. The projected form leaves out the energy of that canting, which can exceed the whole anisotropy, and reverse its sign.", "The finest k-mesh has 2,800 points. The directions' energies are summed on it by tetrahedra, which have no smearing but converge more slowly with the k-mesh. The density, the spin and orbital moments and the elements' shares have a Gaussian smearing of 0.1 eV. The PAW data and the cutoff, of 561 eV, are the defaults of the DFT code."]}, "run_times": {"this_property": ["r²SCAN single point (12 atoms, 350 k-points, spin-polarised): 66 s on 8 vCPUs (Intel Xeon).", "NumPy and SciPy, dipolar sum over the spin density: 7 s on 8 vCPUs (Intel Xeon).", "r²SCAN single point with force-theorem magnetic anisotropy, continued from the converged state (12 atoms, 350 k-points, 2,800-point k-mesh for the non-self-consistent bands, spin-polarised): 15 min on 8 vCPUs (Intel Xeon).", "Together these used 2.1 vCPU-hours."]}}